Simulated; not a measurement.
{"formula": "Ti5Ge3", "space_group": "P6_3/mcm", "property": "a calculation that gave no result", "of": {"calculation": "a search for hops in a learned potential", "settings": {"ion": "Ti", "by": "interstitial"}}, "method": {"name": "a search for hops in a learned potential, for the crystal as relaxed in r²SCAN", "program": "UPET 0.3.1, and the DFT code"}, "structure": {"cell": {"a": 7.55, "c": 5.194}, "sites": [["Ti", "4d", "1/3", "2/3", 0], ["Ti", "6g", 0.251, 0, 0.25], ["Ge", "6g", 0.6109, 0, 0.25]], "relaxed_in": "r²SCAN", "starting_structure": "a measured one from the Crystallography Open Database"}, "ground_state": {"method": "r²SCAN", "program": "dft", "energy_above_hull_meV_per_atom": 0, "magnetic_order": "none"}, "notes_on_the_results": {"notes": ["No barrier is given for interstitial Ti in all three directions, since the search in the learned potential failed to reach the saddle of a hop that may decide the barrier, and a second search, in PET-OMat, gave no sound path either. So DFT had no sound path to calculate. The search ran in the learned potential PET-MAD, in a supercell of 48 atoms that repeats every 9.2 Å, with the crystal's lattice held. The interstitial and its saddles were then relaxed again in a cell of 288 atoms (16.0 Å), whose energies are given. The interstitial can rest in several forms. Form A is at (0.00, 0.00, 0.25), with 3 Ti at 2.27 Å and 3 Ge at 2.87 to 2.93 Å. Form B, which is 0.18 eV higher, is at (0.00, 0.12, 0.02), with 1 Ti at 2.09 Å, 2 more Ti at 2.48 Å and 3 Ge at 2.62 to 2.81 Å. Form C, which is 0.13 eV higher, is at (0.00, 0.00, 0.00), with 6 Ti at 2.52 Å and 6 Ge at 3.17 Å. Energies are counted from the interstitial's lowest form. The interstitial's lowest hops are one from form C to form B, of 0.91 Å in the ac plane, with its saddle at 0.18 eV in the smaller cell; one from form A to form C, of 1.29 Å along c, at 0.24 eV; one from form B to form B, in which 2 atoms move together, by 1.54 and 1.54 Å, at 0.49 eV; one from form B to form B, of 5.75 Å along a, at 2.38 eV; one from form B to form B, in which 2 atoms move together, by 3.60 and 3.60 Å, at 2.39 eV. A saddle that is given only for the smaller cell couldn't be followed into the larger. Of 40 candidate hops, 16 were followed to a saddle, and 7 of those proved to be several hops in a row. As the potential relaxes them, without DFT, the hops that it followed to a saddle cross the crystal in all three directions at 2.38 eV, which is at best an upper limit. That figure doesn't count as a value. Halfway along, and roughly relaxed by the potential in the smaller cell, 2 hops whose saddles weren't reached lie at 0.15 eV and 0.15 eV. The search broke down there, so that is no result. Their bands had their highest images at 26.48 eV and 12.55 eV when given up, which is no result either. Every barrier, place, length and energy here, but the perfect crystal's, comes from structures that the learned potential relaxed and DFT didn't. Fixed settings of the search for hops, unless a run says otherwise: BFGS relaxes the defect's forms to 0.015 eV/Å or for 150 steps, whichever comes first. Each hop is first relaxed halfway along, in up to 5 of the roomiest ways past the atoms in between. Only hops that may bear on a barrier, and a few more, get a band, by one of those ways. Another way gets one only if its middle lies below that band's top, so a lower way can be missed. A band starts with 5 to 9 images between its ends, and has springs of 1 eV/Å² and the improved tangent. FIRE moves it to 0.3 eV/Å or for 25 steps, and then, with its top image climbing and looser limits for the others, to 0.04 eV/Å or for 80 steps. A band that passes a resting place is split there. A top image that hasn't settled is then moved on its own, by BFGS. A hop is given up if its ends relax to other places, if over 0.12 eV/Å is left on its top image, or if an atom jumps over 2.2 Å between images. In a larger cell BFGS relaxes each form and saddle to 0.01 eV/Å or for 110 steps, with a saddle kept from moving along its band. Any band still running 120 minutes into the search is stopped, and so is any relaxation at 180 minutes. Within one search, any second potential only recalculates the energies, with no atom moved, and its figures aren't given here."]}, "run_times": {"this_calculation": ["The learned potential PET-MAD, relaxations and nudged elastic bands for an interstitial's hops, then single points of the smaller cell in PET-OMat (49 atoms, at least 16 paths, minima and saddles relaxed again with 289 atoms): 95 min on 16 vCPUs (AMD EPYC).", "The learned potential PET-OMat, relaxations and nudged elastic bands for an interstitial's hops, then single points of the smaller cell in PET-MAD (49 atoms, at least 1 path, minima and saddles relaxed again with 289 atoms): 76 s on 16 vCPUs (Intel Xeon).", "Together these used 26 vCPU-hours."]}}